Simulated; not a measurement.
{"formula": "NbIr3", "space_group": "Pm-3m", "property": "surface energy and work function", "of": {"face": "(1 0 0)", "termination": "half a plane of Ir, with NbIr at 1.95 Å beneath it as cut"}, "method": {"name": "r²SCAN on a slab", "program": "dft", "known_error": "In our r²SCAN tests, work functions were 0.2 eV too low on average and up to 0.7 (37 faces of 16 crystals), and five elements' mean surface energies within 21% of measurement; compounds' are untested."}, "notes": ["The surface stress is rough: in our test on one face of a metal, it went from 0.8 to 1.9 N/m with the mesh and the thickness.", "The cut leaves half of one plane on each side, and a face that ends in a whole plane can have very different values.", "The cut breaks 39.5 Ir–Ir (2.76 Å) and 26.3 Nb–Ir (2.76 Å) bonds per nm², for the two new faces together.", "The slab is bare and stoichiometric. A learned potential (PET-OMat) chose its cut and starting positions, from which r²SCAN relaxed it. A reconstruction may have been missed, and no other thickness was tried.", "The values leave out spin–orbit coupling.", "The remaining notes are on the crystal's structure and ground state.", "A real form can lie above another if it is made at high pressure or temperature. DFT can also misrank two forms, as r²SCAN puts rutile above anatase, and hcp Co above bcc."], "caution": "The crystal's structure or ground state is in some doubt; see the notes after the results.", "values": {"surface_energy_J_per_m2": 3.5, "work_function_eV": 4.54, "tensile_surface_stress_averaged_over_directions_N_per_m": 2.3, "outer_atoms_move_out_from_slab_middle_A": {"Ir": -0.27}}, "structure": {"cell": {"a": 3.899}, "sites": [["Nb", "1a", 0, 0, 0], ["Ir", "3c", 0, 0.5, 0.5]], "relaxed_in": "r²SCAN", "starting_structure": "a measured one from the Crystallography Open Database", "slab": {"atoms": 32, "thickness_A": 15.6, "surface_cell": {"a": 5.51, "b": 5.51, "gamma": 90.0}}}, "ground_state": {"method": "r²SCAN", "program": "dft", "energy_above_hull_meV_per_atom": 9, "magnetic_order": "none"}, "notes_on_the_results": {"notes": ["Another cut of this face gives 3.41 J/m², as the mean of its two sides.", "The remaining notes are on the crystal's structure and ground state.", "The crystal lies 9 meV per atom above another structure of this formula, one built by analogy with a form of NbRh₃, in space group P6_3/mmc."]}, "run_times": {"this_property": ["The learned potential PET-OMat, screening and relaxations of candidate slabs, 3 runs (at most 112 atoms): from 18 s (1 face) to 47 s (8 faces) on 16 vCPUs (Intel Xeon), summing to 88 s.", "r²SCAN relaxation in a fixed cell, 5 runs (cell with vacuum): from 39 s (28 atoms, 49 k-points, 3 steps) to 9.3 min (48 atoms, 35 k-points, 5 steps) on 16 vCPUs (AMD EPYC), summing to 16 min.", "r²SCAN single point, 4 runs (cell with vacuum): from 14 s (28 atoms, 100 k-points) to 2.8 min (24 atoms, 140 k-points) on 16 vCPUs (AMD EPYC), summing to 6.2 min.", "r²SCAN single point, 6 runs: from 20 s (4 atoms, 3,332 k-points) to 2.1 min (16 atoms, 196 k-points, cell with vacuum) on 4 vCPUs, summing to 5.9 min.", "Together these used 6.7 vCPU-hours.", "These runs were for 5 cuts of its faces together."]}}